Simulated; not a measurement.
{"formula": "Ca3Sb2", "space_group": "P-3m1", "property": "Mössbauer parameters", "of": {"nucleus": "121Sb"}, "method": {"name": "r²SCAN+rVV10", "program": "dft", "known_error": "In our tests its isomer shifts missed 16 measured ones by 0.5 mm/s on average, and its quadrupole couplings missed 83 measured ones of various elements, three of them Sb's, by 10% in the median."}, "notes": ["The parameters are for atoms at rest. Velocities are for the γ ray of 37.13 keV. The coupling is eQVzz, for the ground level's tabulated quadrupole moment Q of −543 mb (Stone, IAEA, INDC(NDS)-0833, 2021).", "The isomer shift is against InSb, from the density at the nucleus by a straight line that is fitted to the measured shifts of 16 sites. In our tests that line put InSb itself at +0.47 mm/s, and not at zero. How well it ranks similar crystals hasn't been tested.", "Spin–orbit coupling is left out, which can move the gradients at and beside Sb. In our tests it moved some heavy elements' by next to nothing, and Bi's in Bi₂Se₃ by over half.", "The remaining notes are on the crystal's structure and ground state.", "Without spin–orbit coupling, a narrow gap in r²SCAN+rVV10 of a compound of Sb, Te, Hg or Tl can be too wide as well as too narrow."], "caution": "The crystal's structure or ground state is in some doubt; see the notes after the results.", "structure": {"cell": {"a": 5.123, "c": 7.342}, "sites": [["Ca", "1a", 0, 0, 0], ["Ca", "2d", "1/3", "2/3", 0.337], ["Sb", "2d", "1/3", "2/3", 0.7779]], "relaxed_in": "r²SCAN+rVV10", "starting_structure": "a guess, made by putting other elements into another crystal's structure, and relaxing or resizing it with learned potentials"}, "values": {"sites": {"Sb": {"isomer_shift_mm_per_s": 1.46, "quadrupole_coupling_mm_per_s": -0.56, "Vzz_1e21_V_per_m2": 1.27, "asymmetry": 0, "Vzz_axis": "along c (towards a neighbouring Ca)"}}}, "ground_state": {"method": "r²SCAN+rVV10", "program": "dft", "energy_above_hull_meV_per_atom": 31, "magnetic_order": "none"}, "notes_on_the_results": {"notes": ["By Löwdin's projections, Sb's valence shell holds 1.59 s and 4.34 p electrons, of which the p orbital along the axis of Vzz holds 1.44 electrons, and the two across it 1.45 each on average. These counts move charge from anions to cations, so they compare only between sites with like neighbours, and to about 0.03 electron. In our tests an imbalance of under 0.2 electron followed the gradient poorly. In a few test crystals an s electron was worth about −19 mm/s of shift, and a p electron +1.", "The remaining notes are on the crystal's structure and ground state.", "Another structure of this formula, one built by analogy with a form of Ca₂CdSb₂, in space group Pnma, lies 28 meV per atom below the crystal."]}, "run_times": {"this_property": ["r²SCAN+rVV10 single point with electric field gradients (5 atoms, 288 k-points): 10 s on 4 vCPUs (AMD EPYC).", "r²SCAN+rVV10 single point (5 atoms, 288 k-points): 14 s on 4 vCPUs (AMD EPYC).", "Together these used 96 vCPU-seconds."]}}